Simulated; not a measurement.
{"formula": "CrMn4Co3", "space_group": "P4/mmm", "property": "magnetocrystalline anisotropy and orbital moments", "method": {"name": "r²SCAN with spin–orbit coupling, in the projected form, by second variation, summed by tetrahedra", "program": "dft", "known_error": "On 20 ferromagnetic metals in our tests, given their measured structures and orders, it had the measured easy direction for 16 and the anisotropy constant within a factor of two for 10, but another order can reverse its sign. r²SCAN has no unique form for spins that can tilt. On 60 random magnets with small cells, in the DFT code but with smearing, older PAW data and coarser k-meshes, the spin–orbit part in its multicollinear form, which we trust less, differed from the projected form's by a median of 21%, and had the other sign for 6. In the projected form, second variation came within 10% of self-consistent runs for 56 of the 58 of those that had both."}, "notes": ["The anisotropy is for 0 K, and includes the dipolar energy. We haven't tested the orbital moments against measurements.", "The remaining notes are on the crystal's structure and ground state.", "r²SCAN puts the magnetic metals Cr, Fe and Co too low in energy beside many of their compounds, so one that has been made can seem unstable, most of all where that element is among its competing phases.", "r²SCAN can give a metal moments that are too large, or that the real one lacks, and can choose the wrong order.", "r²SCAN's large moments on Mn made several metals' volumes over 5% too large in our tests."], "structure": {"cell": {"a": 2.897, "c": 11.463}, "sites": [["Cr", "1a", 0, 0, 0], ["Mn", "2h", 0.5, 0.5, 0.1348], ["Mn", "2h", 0.5, 0.5, 0.3783], ["Co", "1b", 0, 0, 0.5], ["Co", "2g", 0, 0, 0.2543]], "relaxed_in": "r²SCAN", "starting_structure": "a calculated one from the Alexandria database"}, "values": {"anisotropy_constant_MJ_per_m3": -0.75, "anisotropy_energy_meV_per_magnetic_atom": -0.056, "easy_plane_at_right_angles_to": "c", "direction_is_clear_of_the_k_point_error": true, "field_that_turns_it_out_of_the_plane_T": 1.2, "spin_magnetisation_T": 1.58, "orbital_moments_μB": {"spins along c": {"Cr": -0.012, "Mn1": 0.011, "Mn2": 0.013, "Co1": 0.019, "Co2": 0.045}, "spins along a": {"Cr": -0.011, "Mn1": 0.011, "Mn2": 0.012, "Co1": 0.021, "Co2": 0.043}}}, "ground_state": {"method": "r²SCAN", "program": "dft", "energy_above_hull_meV_per_atom": 46, "magnetic_order": "ferrimagnetic"}, "notes_on_the_results": {"notes": ["In the calculated order, spins are parallel out to 2.49 Å, and opposed in all of the Cr–Mn1 pairs at 2.57 Å and in none of the Mn2–Mn2 pairs at 2.79 Å. An element's sites are numbered as they come in the structure. The real crystal's pattern can be another.", "Spin–orbit coupling is added to the collinear state by second variation. In r²SCAN the spin moments within atomic spheres are Cr −2.88, Mn1 3.15, Mn2 3.11, Co1 1.06, Co2 1.53 μB. The magnetic atoms are taken to be those of Cr, Mn1, Mn2, Co1 and Co2.", "The spins lie in the plane at right angles to c. Along c they cost 0.056 meV per magnetic atom more, so K = −0.75 MJ/m³, to within about 0.05 from the k-points and how they are summed.", "In meV per magnetic atom, the energy along a less that along c is made of −0.0148 from spin–orbit coupling in second variation with smearing, −0.0081 from removing the smearing and −0.0330 from the dipolar fields between the atoms (without a sample's shape). Half the change in each element's spin–orbit energy is Cr −0.0041, Mn +0.0005, Co −0.0106. That splits what two elements cause together equally between them, and would add up to the first part if second order were exact. The shares leave out what removing the smearing adds, so they are at best a rough guide to which element causes the anisotropy.", "Orbital moments are means over a site's atoms, projected on orthogonalised (Löwdin) atomic orbitals, in second variation, and positive where parallel to the atom's spin.", "As a magnet it has no easy axis, and so no magnetic hardness.", "The dipolar part is summed over the spin density of the run without spin–orbit coupling. It leaves out each atom's field on itself, taking an atom to be all the points that lie nearest to it. With touching spheres as the atoms, it would be −0.0328 meV per magnetic atom, in place of −0.0330.", "In its projected form, r²SCAN sees the spin density only along the direction that is being tested, so a tilt of the spins away from that direction has no exchange field.", "The finest k-mesh has 3,200 points. The directions' energies are summed on it by tetrahedra, which have no smearing but converge more slowly with the k-mesh. The density, the spin and orbital moments and the elements' shares have a Gaussian smearing of 0.1 eV. The PAW data and the cutoff, of 561 eV, are the defaults of the DFT code."]}, "run_times": {"this_property": ["r²SCAN single point (8 atoms, 400 k-points, spin-polarised): 22 s on 4 vCPUs (Intel Xeon).", "NumPy and SciPy, dipolar sum over the spin density: 4 s on 4 vCPUs (Intel Xeon).", "r²SCAN single point with force-theorem magnetic anisotropy, continued from the converged state (8 atoms, 400 k-points, 3,200-point k-mesh for the non-self-consistent bands, spin-polarised): 3.0 min on 4 vCPUs (Intel Xeon).", "Together these used 14 vCPU-minutes."]}}